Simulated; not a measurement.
{"formula": "KScSe4", "space_group": "P4/nbm", "property": "electric field gradients and quadrupole couplings", "method": {"name": "r²SCAN+rVV10", "program": "dft", "known_error": "In our tests on 74 crystals, 83 quadrupole couplings of various elements lay typically 10% from the measured ones, and within 25% four times in five, though small ones can be far off."}, "notes": ["The gradients are for atoms at rest. Vzz is the tensor's principal value of largest size. A coupling is the size of eQVzz/h, for the isotope's tabulated quadrupole moment Q (Stone, IAEA, INDC(NDS)-0833, 2021)."], "caution": "The crystal's structure or ground state is in some doubt; see the notes after the results.", "values": {"sites": {"K": {"Vzz_1e21_V_per_m2": -1.12, "asymmetry": 0.0, "isotope": "39K", "quadrupole_coupling_size_MHz": 1.63, "highest_NQR_line_MHz": 0.814}, "Sc": {"Vzz_1e21_V_per_m2": 1.2, "asymmetry": 0.0, "Vzz_axis": "along c", "isotope": "45Sc", "quadrupole_coupling_size_MHz": 6.37, "highest_NQR_line_MHz": 1.36}, "Se": {"Vzz_1e21_V_per_m2": 52.2, "asymmetry": 0.19}}}, "structure": {"origin_choice": 2, "cell": {"a": 6.066, "c": 8.042}, "sites": [["K", "2a", 0.25, 0.25, 0], ["Sc", "2b", 0.25, 0.25, 0.5], ["Se", "8m", 0.11, 0.89, 0.2995]], "relaxed_in": "r²SCAN+rVV10", "starting_structure": "a calculated one, made by putting other elements into a structure from the Materials Project or the Crystallography Open Database and relaxing it with the learned potential PET-OMat"}, "ground_state": {"method": "r²SCAN+rVV10", "program": "dft", "energy_above_hull_meV_per_atom": 28, "magnetic_order": "none"}, "notes_on_the_results": {"notes": ["The remaining notes are on the crystal's structure and ground state.", "In r²SCAN+rVV10, a gap as narrow as this crystal's is often half the real one, or less."]}, "run_times": {"this_property": ["r²SCAN+rVV10 single point with electric field gradients (12 atoms, 150 k-points): 26 s on 4 vCPUs (Intel Xeon)."]}}